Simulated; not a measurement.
{"formula": "K2Cu2PaTe4", "space_group": "C2/m", "property": "electric field gradients and quadrupole couplings", "method": {"name": "r²SCAN+rVV10", "program": "dft", "known_error": "In our tests on 74 crystals, none a known magnet or with a U, 83 quadrupole couplings lay typically 10% from the measured ones, but small ones can be far off, and in four salts with nearly degenerate d orbitals Fe's Mössbauer splittings were mostly 1.6 to 3 times too large."}, "notes": ["The gradients are for atoms at rest. Vzz is the tensor's principal value of largest size. A coupling is the size of eQVzz/h, for the isotope's tabulated quadrupole moment Q (Stone, IAEA, INDC(NDS)-0833, 2021). A site's number counts its element's sites in the structure's order.", "Spin–orbit coupling is left out, which can move the gradients at and beside Pa and Te. In our tests it moved some heavy elements' by next to nothing, and Bi's in Bi₂Se₃ by over half.", "The gradients are those of the magnetic state, whose order, uneven filling of the orbitals or slight distortion can give a site a gradient or an asymmetry that the structure's symmetry forbids. Where it makes a site's atoms differ, the largest is given. An NQR line leaves out the hyperfine field of that order, which would split it.", "The remaining notes are on the crystal's structure and ground state.", "Few compounds of Pa have been made, so a missing competing phase is likelier than usual.", "A partly filled 5f shell has several states in r²SCAN, and a calculation can end in one that is up to 0.1 eV per atom above the lowest, with another gap and another ranking of the magnetic orders.", "With moments on an open 5f shell, the gap in r²SCAN+rVV10 was typically one to two thirds of HSE06's in our tests, both without spin–orbit coupling, which may narrow them.", "With spin–orbit coupling a gap in r²SCAN+rVV10 is usually too narrow, so it needn't be nearer the real one than the gap without.", "r²SCAN+rVV10 can choose the wrong magnetic order, or give one to a crystal that really has none."], "caution": "The crystal's structure or ground state is in some doubt; see the notes after the results.", "values": {"sites": {"K": {"Vzz_1e21_V_per_m2": -0.62, "asymmetry": 0.18, "isotope": "39K", "quadrupole_coupling_size_MHz": 0.897, "highest_NQR_line_MHz": 0.451}, "Cu": {"Vzz_1e21_V_per_m2": 1.51, "asymmetry": 0.55, "Vzz_axis": "at 23° to its shortest bond (to Te)", "isotope": "63Cu", "quadrupole_coupling_size_MHz": 8.02, "highest_NQR_line_MHz": 4.21}, "Pa": {"Vzz_1e21_V_per_m2": null}, "Te1": {"Vzz_1e21_V_per_m2": -14.5, "asymmetry": 0.26}, "Te2": {"Vzz_1e21_V_per_m2": 12.4, "asymmetry": 0.18}}}, "structure": {"cell": {"a": 15.817, "b": 4.349, "c": 8.34, "beta": 109.79}, "sites": [["K", "4i", 0.1363, 0, 0.5616], ["Cu", "4i", 0.318, 0, 0.0071], ["Pa", "2a", 0, 0, 0], ["Te", "4i", 0.204, 0, 0.1845], ["Te", "4i", 0.4779, 0, 0.2455]], "relaxed_in": "r²SCAN+rVV10", "starting_structure": "a calculated one from the Alexandria database"}, "ground_state": {"method": "r²SCAN+rVV10", "program": "dft", "energy_above_hull_meV_per_atom": 3, "magnetic_order": "antiferromagnetic"}, "notes_on_the_results": {"notes": ["In 10²¹ V/m², Vzz comes out as −7.27 (asymmetry 0.59) at Pa. That isn't given as a value, since the f shell may be partly filled, and this calculation can't be relied on for which of its orbitals are filled.", "By Löwdin's projections, Cu's d orbitals hold 9.84 electrons, and dxy + dx²−y² − (dxz + dyz)/2 − dz² is +0.02, with z along the axis of Vzz. These counts move charge from anions to cations, so they compare only between sites with like neighbours, and to about 0.03 electron. A positive imbalance makes Vzz more positive, but uneven p orbitals, which aren't counted, often outweigh it.", "The remaining notes are on the crystal's structure and ground state.", "The ground state's moments on protactinium are the spins alone, without the orbital moments that spin–orbit coupling brings. The real moments on protactinium, and their order, may be quite different, or they may vanish.", "In its magnetic order, a distortion shifts atoms by up to 0.02 Å, which is averaged out in the structure that is given.", "The ground state's band edges weren't searched for again with spin–orbit coupling, so its gap with that may be too wide."]}, "run_times": {"this_property": ["r²SCAN+rVV10 single point with electric field gradients, with its SCF unconverged (18 atoms, 240 k-points, spin-polarised): 22 min on 16 vCPUs (Intel Xeon).", "r²SCAN+rVV10 single point with electric field gradients (18 atoms, 240 k-points, spin-polarised): 29 min on 32 vCPUs (Intel Xeon).", "r²SCAN+rVV10 single point, with its SCF unconverged (18 atoms, 240 k-points, spin-polarised): 7.0 min on 16 vCPUs (AMD EPYC).", "r²SCAN+rVV10 single point (18 atoms, 240 k-points, spin-polarised): 21 min on 32 vCPUs (Intel Xeon).", "Together these used 35 vCPU-hours."]}}